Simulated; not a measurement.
{"series": "On fluorinated monoclinic ZrO₂(-111), with 18.0 F per nm², one Zr atom takes one dmae after another", "what_changes": "their number", "about": "These values are gathered from the members' own records, and the series may have further members that aren't given here. A pair of members is compared in the methods that have both. The methods disagree on it if two put it in opposite orders, each by more than any stated margin, and it's otherwise too close to tell if one is within that margin. Signs are counted likewise. A percentage is null where the mean size is within the margin. Agreement between methods doesn't show that they're right.", "quantities": [{"quantity": "the energy to take up the last ligand from its acid, in eV", "methods_and_checks": ["A model of a step in thermal atomic layer etching. Materials and reagents are varied systematically, so this pair needn't be a known or workable etch. Each value is the energy of its equation's right side less the left, so a large positive one is a very unfavourable step. What isn't in square brackets is a gas. Each gas is the one written molecule, though some would condense or form dimers, as those of Al and Ga do strongly. Plane-wave PAW DFT, with no zero-point terms. Learned potentials proposed the structures, r²SCAN+rVV10 converged them, and any other method is a single point on those. RPBE has no dispersion term, so can put a state that dispersion binds, as it does a large adsorbed molecule, far too high. This sort missed our check against the temperatures at which chlorosilanes and TiCl₄ begin to etch fluoride powders, which tests only an order. Over 17 cases, the energy of an atom's whole removal from one flat face in r²SCAN+rVV10 put 28 of 38 like pairs (74%) in the measured order, where the mark was 75% and chance gives 50%. Those cases rest on seven slabs, and no other ligand or sort of surface was tested. With two or more ligands on the atom, one search alone can miss a far lower form. "], "members": [{"member": "1", "note": "[surface] + Hdmae → [Zr with 1 dmae] + HF. It starts from a rebuilt surface, 0.85 eV below the prepared one in r²SCAN+rVV10, in which the Zr atom has already come out onto the surface, 6.4 Å from its site, and has 6 F as neighbours. An O and an F have also traded sites 8 Å from that atom, which gives 0.2 eV of that gain. With 1 dmae, 1 of the surface's own O has changed site. That state's energy includes this, on which the methods can differ much. With 1 dmae, the Zr atom has moved 6.5 Å from its place in the rebuilt surface. dmae is 2-dimethylaminoethoxide. The whole face can rebuild to a lower form. Its own record lists a doubt.", "r²SCAN+rVV10": -1.22, "HSE06-D3(BJ)": -1.13, "rev-vdW-DF2": -0.84, "RPBE": 1.06, "ωB97M-V": -1.35}, {"member": "2", "note": "[Zr with 1 dmae] + Hdmae → [Zr with 2 dmae] + HF. It starts from a rebuilt surface, 0.85 eV below the prepared one in r²SCAN+rVV10, in which the Zr atom has already come out onto the surface, 6.4 Å from its site, and has 6 F as neighbours. An O and an F have also traded sites 8 Å from that atom, which gives 0.2 eV of that gain. With 1 dmae, 1 of the surface's own O has changed site. That state's energy includes this, on which the methods can differ much. With 1 dmae, the Zr atom has moved 6.5 Å from its place in the rebuilt surface. With 2 dmae, 1 of the surface's own O has changed site. That state's energy includes this, on which the methods can differ much. With 2 dmae, the Zr atom has moved 6.6 Å from its place in the rebuilt surface. dmae is 2-dimethylaminoethoxide. The whole face can rebuild to a lower form. Its own record lists a doubt.", "r²SCAN+rVV10": -0.43, "HSE06-D3(BJ)": -0.47, "rev-vdW-DF2": -0.32, "RPBE": 1.0, "ωB97M-V": -0.61}, {"member": "3", "note": "[Zr with 2 dmae] + Hdmae → [Zr with 3 dmae] + HF. It starts from a rebuilt surface, 0.85 eV below the prepared one in r²SCAN+rVV10, in which the Zr atom has already come out onto the surface, 6.4 Å from its site, and has 6 F as neighbours. An O and an F have also traded sites 8 Å from that atom, which gives 0.2 eV of that gain. With 2 dmae, 1 of the surface's own O has changed site. That state's energy includes this, on which the methods can differ much. With 2 dmae, the Zr atom has moved 6.6 Å from its place in the rebuilt surface. With 3 dmae, 1 of the surface's own O has changed site. That state's energy includes this, on which the methods can differ much. With 3 dmae, the Zr atom has moved 6.6 Å from its place in the rebuilt surface. dmae is 2-dimethylaminoethoxide. The whole face can rebuild to a lower form. Its own record lists a doubt.", "r²SCAN+rVV10": 0.18, "HSE06-D3(BJ)": 0.05, "rev-vdW-DF2": 0.17, "RPBE": 1.05, "ωB97M-V": 0.08}], "agreement": {"margin": 0.03, "all methods but RPBE": {"on_each_member's_sign": {"agree": 3, "disagree": 0}, "on_each_pair's_order": {"agree": 3, "disagree": 0}}, "all methods": {"on_each_member's_sign": {"agree": 1, "disagree": 2}, "on_each_pair's_order": {"agree": 1, "disagree": 1, "too_close_to_tell": 1}}, "HSE06-D3(BJ) against r²SCAN+rVV10": {"on_each_member's_sign": {"agree": 3, "disagree": 0}, "on_each_pair's_order": {"agree": 3, "disagree": 0}, "mean_difference": -0.0267, "mean_absolute_difference_as_percent_of_the_mean_size": 14.2, "mean_absolute_difference_in_changes_between_members_as_percent_of_their_mean_size": 15.7}, "rev-vdW-DF2 against r²SCAN+rVV10": {"on_each_member's_sign": {"agree": 3, "disagree": 0}, "on_each_pair's_order": {"agree": 3, "disagree": 0}, "mean_difference": 0.16, "mean_absolute_difference_as_percent_of_the_mean_size": 27.3, "mean_absolute_difference_in_changes_between_members_as_percent_of_their_mean_size": 27.9}, "ωB97M-V against r²SCAN+rVV10": {"on_each_member's_sign": {"agree": 3, "disagree": 0}, "on_each_pair's_order": {"agree": 3, "disagree": 0}, "mean_difference": -0.137, "mean_absolute_difference_as_percent_of_the_mean_size": 22.4, "mean_absolute_difference_in_changes_between_members_as_percent_of_their_mean_size": 5.7}, "RPBE against r²SCAN+rVV10": {"on_each_member's_sign": {"agree": 1, "disagree": 2}, "on_each_pair's_order": {"agree": 1, "disagree": 1, "too_close_to_tell": 1}, "mean_difference": 1.53, "mean_absolute_difference_as_percent_of_the_mean_size": 250.3, "mean_absolute_difference_in_changes_between_members_as_percent_of_their_mean_size": 100.7}}}, {"quantity": "the energy for the atom to leave with its ligands, in eV", "methods_and_checks": ["A model of a step in thermal atomic layer etching. Materials and reagents are varied systematically, so this pair needn't be a known or workable etch. Each value is the energy of its equation's right side less the left, so a large positive one is a very unfavourable step. What isn't in square brackets is a gas. Each gas is the one written molecule, though some would condense or form dimers, as those of Al and Ga do strongly. Plane-wave PAW DFT, with no zero-point terms. Learned potentials proposed the structures, r²SCAN+rVV10 converged them, and any other method is a single point on those. RPBE has no dispersion term, so can put a state that dispersion binds, as it does a large adsorbed molecule, far too high. This sort missed our check against the temperatures at which chlorosilanes and TiCl₄ begin to etch fluoride powders, which tests only an order. Over 17 cases, the energy of an atom's whole removal from one flat face in r²SCAN+rVV10 put 28 of 38 like pairs (74%) in the measured order, where the mark was 75% and chance gives 50%. Those cases rest on seven slabs, and no other ligand or sort of surface was tested. With two or more ligands on the atom, one search alone can miss a far lower form. "], "members": [{"member": "1", "note": "[Zr with 1 dmae] → [vacancy] + ZrF₃(dmae). It starts from a rebuilt surface, 0.85 eV below the prepared one in r²SCAN+rVV10, in which the Zr atom has already come out onto the surface, 6.4 Å from its site, and has 6 F as neighbours. An O and an F have also traded sites 8 Å from that atom, which gives 0.2 eV of that gain. With 1 dmae, 1 of the surface's own O has changed site. That state's energy includes this, on which the methods can differ much. With 1 dmae, the Zr atom has moved 6.5 Å from its place in the rebuilt surface. The whole face can rebuild to a lower form. Its own record lists a doubt.", "r²SCAN+rVV10": 3.58, "HSE06-D3(BJ)": 3.35, "rev-vdW-DF2": 2.74, "RPBE": 0.01, "ωB97M-V": 3.74}, {"member": "2", "note": "[Zr with 2 dmae] → [vacancy] + ZrF₂(dmae)₂. It starts from a rebuilt surface, 0.85 eV below the prepared one in r²SCAN+rVV10, in which the Zr atom has already come out onto the surface, 6.4 Å from its site, and has 6 F as neighbours. An O and an F have also traded sites 8 Å from that atom, which gives 0.2 eV of that gain. With 2 dmae, 1 of the surface's own O has changed site. That state's energy includes this, on which the methods can differ much. With 2 dmae, the Zr atom has moved 6.6 Å from its place in the rebuilt surface. The whole face can rebuild to a lower form. Its own record lists a doubt.", "r²SCAN+rVV10": 4.01, "HSE06-D3(BJ)": 3.86, "rev-vdW-DF2": 3.13, "RPBE": -0.42, "ωB97M-V": 4.31}, {"member": "3", "note": "[Zr with 3 dmae] → [vacancy] + ZrF(dmae)₃. It starts from a rebuilt surface, 0.85 eV below the prepared one in r²SCAN+rVV10, in which the Zr atom has already come out onto the surface, 6.4 Å from its site, and has 6 F as neighbours. An O and an F have also traded sites 8 Å from that atom, which gives 0.2 eV of that gain. With 3 dmae, 1 of the surface's own O has changed site. That state's energy includes this, on which the methods can differ much. With 3 dmae, the Zr atom has moved 6.6 Å from its place in the rebuilt surface. The whole face can rebuild to a lower form. Its own record lists a doubt.", "r²SCAN+rVV10": 4.17, "HSE06-D3(BJ)": 4.19, "rev-vdW-DF2": 3.33, "RPBE": -0.43, "ωB97M-V": 4.52}], "agreement": {"margin": 0.03, "all methods but RPBE": {"on_each_member's_sign": {"agree": 3, "disagree": 0}, "on_each_pair's_order": {"agree": 3, "disagree": 0}}, "all methods": {"on_each_member's_sign": {"agree": 0, "disagree": 2, "too_close_to_tell": 1}, "on_each_pair's_order": {"agree": 0, "disagree": 2, "too_close_to_tell": 1}}, "HSE06-D3(BJ) against r²SCAN+rVV10": {"on_each_member's_sign": {"agree": 3, "disagree": 0}, "on_each_pair's_order": {"agree": 3, "disagree": 0}, "mean_difference": -0.12, "mean_absolute_difference_as_percent_of_the_mean_size": 3.4, "mean_absolute_difference_in_changes_between_members_as_percent_of_their_mean_size": 42.4}, "rev-vdW-DF2 against r²SCAN+rVV10": {"on_each_member's_sign": {"agree": 3, "disagree": 0}, "on_each_pair's_order": {"agree": 3, "disagree": 0}, "mean_difference": -0.853, "mean_absolute_difference_as_percent_of_the_mean_size": 21.8, "mean_absolute_difference_in_changes_between_members_as_percent_of_their_mean_size": 6.8}, "ωB97M-V against r²SCAN+rVV10": {"on_each_member's_sign": {"agree": 3, "disagree": 0}, "on_each_pair's_order": {"agree": 3, "disagree": 0}, "mean_difference": 0.27, "mean_absolute_difference_as_percent_of_the_mean_size": 6.9, "mean_absolute_difference_in_changes_between_members_as_percent_of_their_mean_size": 32.2}, "RPBE against r²SCAN+rVV10": {"on_each_member's_sign": {"agree": 0, "disagree": 2, "too_close_to_tell": 1}, "on_each_pair's_order": {"agree": 0, "disagree": 2, "too_close_to_tell": 1}, "mean_difference": -4.2, "mean_absolute_difference_as_percent_of_the_mean_size": 107.1, "mean_absolute_difference_in_changes_between_members_as_percent_of_their_mean_size": 174.6}}}, {"quantity": "the energy of the whole removal from this site, in eV", "methods_and_checks": ["A model of a step in thermal atomic layer etching. Materials and reagents are varied systematically, so this pair needn't be a known or workable etch. Each value is the energy of its equation's right side less the left, so a large positive one is a very unfavourable step. What isn't in square brackets is a gas. Each gas is the one written molecule, though some would condense or form dimers, as those of Al and Ga do strongly. Plane-wave PAW DFT, with no zero-point terms. Learned potentials proposed the structures, r²SCAN+rVV10 converged them, and any other method is a single point on those. RPBE has no dispersion term, so can put a state that dispersion binds, as it does a large adsorbed molecule, far too high. This sort missed our check against the temperatures at which chlorosilanes and TiCl₄ begin to etch fluoride powders, which tests only an order. Over 17 cases, the energy of an atom's whole removal from one flat face in r²SCAN+rVV10 put 28 of 38 like pairs (74%) in the measured order, where the mark was 75% and chance gives 50%. Those cases rest on seven slabs, and no other ligand or sort of surface was tested. With two or more ligands on the atom, one search alone can miss a far lower form. "], "members": [{"member": "1", "note": "[surface] + Hdmae → [vacancy] + ZrF₃(dmae) + HF. It starts from a rebuilt surface, 0.85 eV below the prepared one in r²SCAN+rVV10, in which the Zr atom has already come out onto the surface, 6.4 Å from its site, and has 6 F as neighbours. An O and an F have also traded sites 8 Å from that atom, which gives 0.2 eV of that gain. The whole face can rebuild to a lower form. Its own record lists a doubt.", "r²SCAN+rVV10": 2.37, "HSE06-D3(BJ)": 2.22, "rev-vdW-DF2": 1.9, "RPBE": 1.07, "ωB97M-V": 2.39}, {"member": "2", "note": "[surface] + 2 Hdmae → [vacancy] + ZrF₂(dmae)₂ + 2 HF. It starts from a rebuilt surface, 0.85 eV below the prepared one in r²SCAN+rVV10, in which the Zr atom has already come out onto the surface, 6.4 Å from its site, and has 6 F as neighbours. An O and an F have also traded sites 8 Å from that atom, which gives 0.2 eV of that gain. The whole face can rebuild to a lower form. Its own record lists a doubt.", "r²SCAN+rVV10": 2.36, "HSE06-D3(BJ)": 2.26, "rev-vdW-DF2": 1.96, "RPBE": 1.64, "ωB97M-V": 2.35}, {"member": "3", "note": "[surface] + 3 Hdmae → [vacancy] + ZrF(dmae)₃ + 3 HF. It starts from a rebuilt surface, 0.85 eV below the prepared one in r²SCAN+rVV10, in which the Zr atom has already come out onto the surface, 6.4 Å from its site, and has 6 F as neighbours. An O and an F have also traded sites 8 Å from that atom, which gives 0.2 eV of that gain. The whole face can rebuild to a lower form. Its own record lists a doubt.", "r²SCAN+rVV10": 2.7, "HSE06-D3(BJ)": 2.64, "rev-vdW-DF2": 2.34, "RPBE": 2.69, "ωB97M-V": 2.63}], "agreement": {"margin": 0.03, "all methods but RPBE": {"on_each_member's_sign": {"agree": 3, "disagree": 0}, "on_each_pair's_order": {"agree": 2, "disagree": 1}}, "all methods": {"on_each_member's_sign": {"agree": 3, "disagree": 0}, "on_each_pair's_order": {"agree": 2, "disagree": 1}}, "HSE06-D3(BJ) against r²SCAN+rVV10": {"on_each_member's_sign": {"agree": 3, "disagree": 0}, "on_each_pair's_order": {"agree": 2, "disagree": 0, "too_close_to_tell": 1}, "mean_difference": -0.103, "mean_absolute_difference_as_percent_of_the_mean_size": 4.2, "mean_absolute_difference_in_changes_between_members_as_percent_of_their_mean_size": 26.5}, "rev-vdW-DF2 against r²SCAN+rVV10": {"on_each_member's_sign": {"agree": 3, "disagree": 0}, "on_each_pair's_order": {"agree": 2, "disagree": 0, "too_close_to_tell": 1}, "mean_difference": -0.41, "mean_absolute_difference_as_percent_of_the_mean_size": 16.6, "mean_absolute_difference_in_changes_between_members_as_percent_of_their_mean_size": 32.4}, "ωB97M-V against r²SCAN+rVV10": {"on_each_member's_sign": {"agree": 3, "disagree": 0}, "on_each_pair's_order": {"agree": 2, "disagree": 0, "too_close_to_tell": 1}, "mean_difference": -0.02, "mean_absolute_difference_as_percent_of_the_mean_size": 1.3, "mean_absolute_difference_in_changes_between_members_as_percent_of_their_mean_size": 26.5}, "RPBE against r²SCAN+rVV10": {"on_each_member's_sign": {"agree": 3, "disagree": 0}, "on_each_pair's_order": {"agree": 2, "disagree": 0, "too_close_to_tell": 1}, "mean_difference": -0.677, "mean_absolute_difference_as_percent_of_the_mean_size": 27.3, "mean_absolute_difference_in_changes_between_members_as_percent_of_their_mean_size": 379.4}}}]}